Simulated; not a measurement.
{"formula": "Bi2CuF12", "space_group": "P-1", "property": "orbital make-up of the electronic states", "method": {"name": "r²SCAN+U+rVV10 (U = 3 eV on Cu), with Löwdin's projections of the states", "program": "our DFT code", "known_error": "In our tests on eleven compounds of Cr to Ni, VASP's U, which acts on other orbitals than our DFT code's, gave the d states 1 to 9 points more of the valence edge, in one made the lowest empty state another band's, and moved the d states' centre up by up to 0.4 eV and the anion's p down by up to 0.6 in the five where those were compared, while another choice of orbitals often changes a share by 10 to 60% of itself."}, "notes": ["Our DFT code projects the states on free atoms' orbitals, made orthogonal by Löwdin's method, and our own script averages over energy, so counts and shares are approximate.", "A shell's centre is the mean energy of the middle 80% of its filled states, over all its element's atoms, and its marks are the means around their 10% and 90% points. Its count includes its share of the bonds, so a formally empty shell has one too.", "What a shell has below the lowest energy that is counted, as in the 2s bands of N, O and F, is left out, so its count can be short.", "Energies are from the valence-band top, and states are counted down to −12 eV, or −17 for Bi 6s. A shell may have gaps between its marks, so its centre is a mean and needn't be a level. Weight in a distant band can pull a mark far out, and the centre too.", "The U lowers the filled states of the shell that it acts on and raises the empty ones, so these figures depend on its size.", "The shares of the highest filled and the lowest empty state are means over any states that are degenerate with them. Those within 0.3 eV can differ, since a flatter band nearby can outweigh that state.", "The rest of the states lies in shells that aren't named, such as most elements' outer s, or in no orbital, as between the atoms. Most metals' empty p shells aren't projected on, so their neighbours' counts and shares take in part of that weight.", "These states are calculated without spin–orbit coupling, which would split Bi 6p.", "The remaining notes are on the crystal's structure and ground state.", "In our tests on five chlorides and bromides, the gap in r²SCAN with a U was up to 1.5 eV too narrow. We have tested no fluoride, whose gap may be several eV too narrow.", "r²SCAN+U+rVV10 can choose the wrong magnetic order, or give one to a crystal that really has none.", "Where Cu is beyond divalent, the gap and the moments can be false: r²SCAN with a U gave both to LaCuO₃, whose films are paramagnetic metals (Wang et al., arXiv:2504.07369, 2025)."], "caution": "The crystal's structure or ground state is in some doubt; see the notes after the results.", "values": {"filled_shells": {"Bi 6s": {"electrons_per_atom": 0.9, "centre_eV": -8.65, "lower_mark_eV": -8.7, "upper_mark_eV": -7.6}, "Bi 6p": {"electrons_per_atom": 0.8, "centre_eV": -4.01, "lower_mark_eV": -5.0, "upper_mark_eV": -2.2}, "Cu 3d": {"electrons_per_atom": 9.0, "centre_eV": -2.74, "lower_mark_eV": -5.0, "upper_mark_eV": -0.6}, "F 2p": {"electrons_per_atom": 5.5, "centre_eV": -2.25, "lower_mark_eV": -4.7, "upper_mark_eV": -1.0}}, "shares_within_0.3_eV_of_the_valence_band_top_percent": {"Cu 3d": 58, "F 2p": 39, "Bi 6s": 1, "the rest": 2}, "shares_within_0.3_eV_of_the_conduction_band_bottom_percent": {"F 2p": 49, "Bi 6s": 36, "Cu 3d": 2, "Bi 6p": 1, "the rest": 12}, "shares_of_the_highest_filled_state_percent": {"Cu 3d": 58, "F 2p": 39, "the rest": 2}, "shares_of_the_lowest_empty_state_percent": {"F 2p": 47, "Bi 6s": 36, "Cu 3d": 1, "the rest": 15}}, "structure": {"cell": {"a": 4.961, "b": 5.4, "c": 8.631, "alpha": 74.76, "beta": 89.17, "gamma": 63.81}, "sites": [["Bi", "2i", 0.22, 0.5183, 0.7249], ["Cu", "1a", 0, 0, 0], ["F", "2i", 0.1911, 0.243, 0.9422], ["F", "2i", 0.1843, 0.2489, 0.6201], ["F", "2i", 0.2182, 0.2468, 0.2815], ["F", "2i", 0.266, 0.7427, 0.875], ["F", "2i", 0.3024, 0.7584, 0.5354], ["F", "2i", 0.3323, 0.735, 0.2042]], "relaxed_in": "r²SCAN+U+rVV10 (U = 3 eV on Cu)", "starting_structure": "a guess, made by putting other elements into another crystal's structure, and relaxing or resizing it with learned potentials"}, "ground_state": {"method": "r²SCAN+U+rVV10", "program": "our DFT code", "energy_above_hull_meV_per_atom": 0, "magnetic_order": "antiferromagnetic"}, "notes_on_the_results": {"notes": ["The remaining notes are on the crystal's structure and ground state.", "The electrons with a U may settle in several states, and this is the lowest that a search found in this cell."]}, "run_times": {"this_property": ["Our DFT code, r²SCAN+U+rVV10 single point with density of states (30 atoms, 54 k-points, 504-point k-mesh for the density of states, spin-polarised): 3.7 min on 16 vCPUs (AMD EPYC)."]}}